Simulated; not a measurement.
{"formula": "Y4Te3Se", "space_group": "R-3m", "property": "plasma frequency and Fermi velocity", "method": {"name": "r²SCAN+rVV10", "program": "The DFT code and BoltzTraP2 26.3.1", "known_error": "In our tests on 28 metals, its plasma frequencies missed the measured ones by 13% in the median and were mostly too high, most of all in the magnets Fe and FeSn, at 1.7 and 2.6 times the measured."}, "notes": ["BoltzTraP2 interpolated the bands from 5753 irreducible k-points. The sums over the Fermi surface are at 300 K, without spin–orbit coupling. The plasma frequency is Drude's, unscreened. All electrons are taken to have one mean free path λ, which isn't calculated. Correlations that make electrons heavier are left out."], "values": {"plasma_frequency_eV": 3.36, "rms_fermi_velocity_1e5_m_per_s": 5.31, "resistivity_times_mean_free_path_1e-16_ohm_m2": 24.9, "lowest_plasma_frequency_eV": 2.57, "highest_plasma_frequency_eV": 3.7, "resistivity_times_mean_free_path_along_best_axis_1e-16_ohm_m2": 21.2, "resistivity_times_mean_free_path_along_worst_axis_1e-16_ohm_m2": 38.6}, "structure": {"cell": {"a": 4.261, "c": 42.146}, "sites": [["Y", "6c", 0, 0, 0.1321], ["Y", "6c", 0, 0, 0.3746], ["Te", "3a", 0, 0, 0], ["Te", "6c", 0, 0, 0.2471], ["Se", "3b", 0, 0, 0.5]], "relaxed_in": "r²SCAN+rVV10", "starting_structure": "a calculated one from the Alexandria database"}, "ground_state": {"method": "r²SCAN+rVV10", "program": "dft", "energy_above_hull_meV_per_atom": 45, "magnetic_order": "none"}, "notes_on_the_results": {"notes": ["The plasma frequency is 3.70 eV in the ab plane and 2.57 along c, with a root mean square of 3.36. On their own k-mesh, these sums have 0.42 states per eV and atom at the Fermi level.", "The resistivity times λ is 21.2 × 10⁻¹⁶ Ω m² in the ab plane and 38.6 along c, with a harmonic mean of 24.9."]}, "run_times": {"this_property": ["r²SCAN+rVV10 single point with band energies, 13 runs (8 atoms, 256 k-points): from 12 s (bands at 111 k-points) to 80 s (bands at 1,909 k-points) on 16 vCPUs (Intel Xeon), summing to 8.5 min.", "BoltzTraP2, band interpolation and Boltzmann transport, 5 runs (8 atoms, 7 bands): from 3 s (49 irreducible k-points) to 24 s (1,909 irreducible k-points) on 4 vCPUs (AMD EPYC), summing to 42 s.", "BoltzTraP2, band interpolation and Boltzmann transport (8 atoms, 7 bands, 5,753 irreducible k-points): 1.9 min on 32 vCPUs (AMD EPYC).", "Together these used 3.3 vCPU-hours."]}}